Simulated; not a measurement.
{"series": "Se in place of N at the dislocations of AlN", "what_changes": "the dislocation", "about": "These values are gathered from the members' own records, and the series may have further members that aren't given here. A pair of members is compared in the methods that have both. The methods disagree on it if two put it in opposite orders, each by more than any stated margin, and it's otherwise too close to tell if one is within that margin. Signs are counted likewise. A percentage is null where the mean size is within the margin. Agreement between methods doesn't show that they're right.", "quantities": [{"quantity": "the binding energy at the best place found, with the Fermi level at mid-gap unless a note says otherwise, in eV (positive for attraction)", "methods_and_checks": ["Plane-wave PAW DFT, on periodic arrays of dislocations 1 to 4 nm apart. r²SCAN relaxed the structures, and the other methods are single points. This kind of calculation missed its small check against measurements. In Si, r²SCAN binds neutral O 44% and neutral B 90% more strongly than measured, and neutral Au 53% more weakly, though measurements average over sites. A weaker check of sites, mostly against images of nitride alloys, passed with 9 of 10: in eight cases in GaN, AlN and diamond (four from one experiment) r²SCAN puts the solute on the observed side of the core, as its size alone would, and in GaN it picks the dislocation that gathers more Al, but not the one that gathers more Mg. Binding energies in other hosts, and the charge levels, are unchecked."], "members": [{"member": "perfect basal screw dislocation (shuffle set)", "note": "Its charge is +1 at the core and +1 in the perfect crystal.", "r²SCAN": 1.53, "HSE06": 1.54, "dielectric-dependent r²SCAN hybrid": 1.58}, {"member": "threading edge (a-type) dislocation (4 ring)", "note": "Its charge is +1 at the core and +1 in the perfect crystal. Its record lists doubts.", "r²SCAN": 3.46, "HSE06": 3.38, "dielectric-dependent r²SCAN hybrid": 3.45}, {"member": "threading screw (c-type) dislocation", "note": "Its charge is +1 at the core and +1 in the perfect crystal.", "r²SCAN": 4.15, "HSE06": 4.17, "dielectric-dependent r²SCAN hybrid": 4.28}, {"member": "threading mixed (a+c) dislocation", "note": "Its charge is 0 at the core and +1 in the perfect crystal. Its record lists doubts.", "r²SCAN": 3.58, "HSE06": 3.29, "dielectric-dependent r²SCAN hybrid": 3.7}], "agreement": {"margin": 0.03, "all methods": {"on_each_member's_sign": {"agree": 4, "disagree": 0}, "on_each_pair's_order": {"agree": 5, "disagree": 1}}, "HSE06 against r²SCAN": {"on_each_member's_sign": {"agree": 4, "disagree": 0}, "on_each_pair's_order": {"agree": 5, "disagree": 1}, "mean_difference": -0.085, "mean_absolute_difference_as_percent_of_the_mean_size": 3.1, "mean_absolute_difference_in_changes_between_members_as_percent_of_their_mean_size": 12.8}, "dielectric-dependent r²SCAN hybrid against r²SCAN": {"on_each_member's_sign": {"agree": 4, "disagree": 0}, "on_each_pair's_order": {"agree": 6, "disagree": 0}, "mean_difference": 0.0725, "mean_absolute_difference_as_percent_of_the_mean_size": 2.4, "mean_absolute_difference_in_changes_between_members_as_percent_of_their_mean_size": 6.1}}}]}